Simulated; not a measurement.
{"formula": "LaCuAl3", "space_group": "I4mm", "property": "vacancy", "of": {"defect": "Cu vacancy", "charge": 0}, "method": {"name": "r²SCAN supercell, relaxed in a fixed cell", "program": "dft", "known_error": "In 25 pure metals the vacancy's energy was 0.3 eV from the measured one on average and up to 1.1 eV off; no alloy or metallic compound was checked, and of magnetic compounds only two oxides, whose O vacancies were 0.3 and 0.9 eV too high."}, "notes": ["It is in a supercell of 50 atoms that repeats every 9.6 Å.", "In the compound the chemical potential of Cu is at most its element's, and wherever it is lower, the vacancy costs less by as much."], "structure": {"cell": {"a": 4.286, "c": 10.669}, "sites": [["La", "2a", 0, 0, 0], ["Cu", "2a", 0, 0, 0.3655], ["Al", "2a", 0, 0, 0.5937], ["Al", "4b", 0, 0.5, 0.25]], "relaxed_in": "r²SCAN", "starting_structure": "a calculated one from the Materials Project"}, "values": {"formation_energy_with_its_atom_put_in_its_element_eV": 1.7, "the_same_with_no_atom_moved_eV": 1.78, "element_as": "fcc Cu (space group Fm-3m)", "change_of_net_moment_muB": 0.0}, "ground_state": {"method": "r²SCAN", "program": "dft", "energy_above_hull_meV_per_atom": 0, "magnetic_order": "none"}, "notes_on_the_results": {"notes": ["Relaxing moves the nearest atoms: 5 Al by 0.08 Å inwards on average.", "A learned potential (PET-OMat) gave DFT its first guess. It also pushed the atoms around this vacancy to look for other minima, and the lowest that it reached in that way led DFT to the same energy as another starting structure."]}, "run_times": {"this_property": ["The learned potential PET-OMat, relaxations of a supercell with a vacancy (49 atoms, 1 defect position): 49 s on 16 vCPUs (AMD EPYC).", "r²SCAN relaxation in a fixed cell, 3 runs (18 k-points): from 31 s (50 atoms, 4 steps) to 40 s (49 atoms, 5 steps) on 16 vCPUs (AMD EPYC), summing to 1.7 min.", "r²SCAN single point, 7 runs: from 16 s (5 atoms, 1,600 k-points) to 2.6 min (49 atoms, 160 k-points) on 16 vCPUs (AMD EPYC), summing to 6.5 min.", "r²SCAN single point (5 atoms, 180 k-points): 10 s on 4 vCPUs (AMD EPYC).", "Together these used 2.4 vCPU-hours.", "Its runs, timed or not, include those on the perfect crystal, but not any shared ones behind its element's energy."]}}